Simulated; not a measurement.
{"formula": "Cs2SnAs2Se9", "space_group": "P2_1", "property": "band gap", "method": {"name": "HSE06, without phonons or spin–orbit coupling, but for the values that name the coupling", "program": "dft", "known_error": "In our tests on 150 semiconductors to which it gave 1 to 4 eV, HSE06 missed the measured gap by 0.3 eV on average, and was up to about 1 eV too narrow in ionic ones."}, "notes": ["The change that spin–orbit coupling makes to the gap is from HSE06 made self-consistent with it.", "Coordinates of k are in the reciprocal axes of the conventional cell."], "structure": {"cell": {"a": 7.137, "b": 17.52, "c": 7.746, "beta": 116.39}, "sites": [["Cs", "2a", 0.0801, 0, 0.0065], ["Cs", "2a", 0.2993, 0.2326, 0.737], ["Sn", "2a", 0.3272, 0.6289, 0.6211], ["As", "2a", 0.1816, 0.4377, 0.5572], ["As", "2a", 0.373, 0.8478, 0.6673], ["Se", "2a", 0.0402, 0.0429, 0.5002], ["Se", "2a", 0.1932, 0.6912, 0.2654], ["Se", "2a", 0.2014, 0.7513, 0.7494], ["Se", "2a", 0.2652, 0.8224, 0.3267], ["Se", "2a", 0.2676, 0.3033, 0.1698], ["Se", "2a", 0.2787, 0.1772, 0.2792], ["Se", "2a", 0.3779, 0.4403, 0.916], ["Se", "2a", 0.4038, 0.5711, 0.974], ["Se", "2a", 0.4373, 0.5005, 0.4902]], "relaxed_in": "r²SCAN+rVV10", "starting_structure": "a measured one from the Crystallography Open Database"}, "values": {"band_gap_eV": 1.43, "gap_type": "indirect", "valence_top_at": "zone-boundary point k = (0.5, 0, −0.5)", "conduction_bottom_at": "Γ", "least_direct_gap_eV": 1.56, "least_direct_gap_at": "Γ", "band_gap_with_spin_orbit_eV": 1.42, "least_direct_gap_with_spin_orbit_eV": 1.55}, "measured": ["Measured on Cs2SnAs2Se9 (monoclinic): band gap 1.45 eV."], "ground_state": {"method": "r²SCAN+rVV10", "program": "dft", "energy_above_hull_meV_per_atom": 0, "band_gap_eV": 0.9, "band_gap_with_spin_orbit_eV": 0.9, "magnetic_order": "none"}, "run_times": {"this_property": ["HSE06 single point with band energies, 2 runs (28 atoms): 23 s (9 k-points, bands at 1 k-point) and 3.0 min (10 k-points, bands at 7 k-points) on 32 vCPUs.", "HSE06+SOC single point with band energies (28 atoms, 9 k-points, bands at 1 k-point): 2.6 min on 32 vCPUs (AMD EPYC).", "Together these used 3.2 vCPU-hours."]}}